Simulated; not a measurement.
{"formula": "BaCuO2", "space_group": "P4/mmm", "property": "magnetic moments under pressure", "method": {"name": "r²SCAN, from cells of slightly less and more volume with the shape and atoms relaxed, at 0 K", "program": "dft", "known_error": "In our tests of r²SCAN on three strongly magnetic metals, the net moment's fall with pressure was within 12% of the measured one in two of them, but three times too small in YFe₂, and in 29 crystals whose d ln m/d ln V was 1 or more, another meta-GGA found no magnetic order in half, and typically differed by a factor of two in the rest."}, "notes": ["The remaining notes are on the crystal's structure and ground state.", "Without a U, r²SCAN can turn an insulating oxide or halide with moments into a metal.", "r²SCAN can give a metal moments that are too large, or that the real one lacks, and can choose the wrong order."], "structure": {"cell": {"a": 3.97, "c": 3.826}, "sites": [["Ba", "1a", 0, 0, 0], ["Cu", "1d", 0.5, 0.5, 0.5], ["O", "2e", 0, 0.5, 0.5]], "relaxed_in": "r²SCAN", "starting_structure": "a calculated one from the Alexandria database"}, "values": {"log_moment_slope_with_log_volume": 0.09, "hydrostatic_bulk_modulus_GPa": 111}, "measured": ["Measured on BaCuO2 (Im-3m): bulk modulus 114 GPa."], "ground_state": {"method": "r²SCAN", "program": "dft", "energy_above_hull_meV_per_atom": 66, "magnetic_order": "antiferromagnetic"}, "notes_on_the_results": {"notes": ["With 2% less and more volume (steps of 0.02 in ln V), and the shape and atoms relaxed, in the same magnetic order, the pressure changes by +2.32 and −2.12 GPa, which is a bulk modulus of 111 GPa. Each 1% of volume changes a by 0.28% and c by 0.43%.", "The integral of the spin density's size, which is 0.16 μB per atom, changes by −0.23% when squeezed and by +0.13% when stretched, so d ln m/d ln V is 0.09.", "The remaining notes are on the crystal's structure and ground state.", "The crystal lies 66 meV per atom above another structure of this formula, one from the Materials Project in space group Cmcm."]}, "run_times": {"this_property": ["r²SCAN relaxation in a fixed cell, 5 runs (8 atoms, 9×9×9 k-mesh, spin-polarised, 1 step): 8 to 10 s each on 16 vCPUs (AMD EPYC), summing to 45 s."]}}